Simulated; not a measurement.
{"formula": "LiSr2ReO6", "space_group": "I4/m", "property": "dielectric response", "method": {"name": "r²SCAN perturbation theory, at 0 K", "program": "dft", "known_error": "In our tests against measurements, in r²SCAN, electronic permittivities under 5, in transition metals' compounds, were typically 10% off (4 crystals), and static ones from 20 to 40 were 16% off (20, mostly measured at room temperature)."}, "notes": ["The indices and the reflectance, at normal incidence, hold well below the gap and above the vibrations, and the polarisability is by Clausius and Mossotti's relation. A single permittivity is a mean over directions, and the single index and the reflectance follow from the mean electronic permittivity. The principal indices are listed lowest first, and the birefringence is their spread.", "Tensors have x along a and y in the plane of a and b, and a Born tensor is that of the atom at its site's listed position, with a row for each direction of the field. An element's sites are numbered in the structure's order.", "The listed frequencies are harmonic, at Γ and transverse, with each degenerate set given once. Stability away from Γ wasn't calculated.", "The values leave out spin–orbit coupling.", "The remaining notes are on the crystal's structure and ground state.", "The gap in r²SCAN is typically 20 to 30% too narrow, by our tests."], "values": {"static_permittivity": 21.7, "electronic_permittivity": 4.35, "ionic_permittivity": 17.4, "refractive_index": 2.08, "principal_refractive_indices": [2.083, 2.083, 2.089], "birefringence": 0.007, "reflectance_below_the_gap": 0.124, "electronic_polarisability_Å3_per_formula_unit": 15.3, "static_permittivity_tensor": [[22.9, 0, 0], [0, 22.9, 0], [0, 0, 19.5]], "electronic_permittivity_tensor": [[4.34, 0, 0], [0, 4.34, 0], [0, 0, 4.36]], "born_charges_e": [{"site": "Li", "mean": 1.59, "tensor": [[1.59, 0.13, 0], [-0.13, 1.59, 0], [0, 0, 1.59]]}, {"site": "Sr", "mean": 2.56, "tensor": [[2.5, -0.1, 0], [0.1, 2.5, 0], [0, 0, 2.66]]}, {"site": "Re", "mean": 7.15, "tensor": [[7.16, 0.23, 0], [-0.23, 7.16, 0], [0, 0, 7.15]]}, {"site": "O1", "mean": -2.3, "tensor": [[-1.72, -0.08, 0], [0.08, -1.72, 0], [0, 0, -3.47]]}, {"site": "O2", "mean": -2.31, "tensor": [[-3.09, -0.85, 0], [-0.85, -2.07, 0], [0, 0, -1.78]]}], "infrared_active_frequencies_cm-1": [125, 152, 227, 298, 301, 346, 357, 660, 661], "permittivity_that_each_adds": [6.54, 1.82, 0.1, 2.89, 5.12, 0.09, 0.01, 0.25, 0.58], "other_optical_frequencies_cm-1": [47, 138, 144, 158, 252, 469, 470, 603, 614, 836], "highest_polar_longitudinal_frequency_cm-1": 763}, "structure": {"cell": {"a": 5.527, "c": 7.969}, "sites": [["Li", "2a", 0, 0, 0], ["Sr", "4d", 0, 0.5, 0.25], ["Re", "2b", 0, 0, 0.5], ["O", "4e", 0, 0, 0.2643], ["O", "8h", 0.2245, 0.3033, 0]], "relaxed_in": "r²SCAN", "starting_structure": "a calculated one from the Materials Project"}, "ground_state": {"method": "r²SCAN", "program": "dft", "energy_above_hull_meV_per_atom": 0, "magnetic_order": "none"}, "notes_on_the_results": {"notes": ["Of the 17.4 that the ions add to the mean permittivity, 6.54 comes from the vibration at 125 cm⁻¹ (kinetic energy 61% Sr, 21% Re and 18% O), 5.12 from that at 301 cm⁻¹ (50% O, 29% Li and 20% Re) and 2.89 from that at 298 cm⁻¹ (45% Li, 42% O and 13% Re). The polar vibrations' mean frequency, weighted by what each adds and taken over inverse squares, is 172 cm⁻¹.", "The lowest optical vibration's kinetic energy is 92% O, and the highest one's 100% O.", "The structure's symmetry forbids piezoelectricity."]}, "run_times": {"this_property": ["r²SCAN DFPT Γ-point phonons, permittivity and Born charges with their ground state (10 atoms, 5×5×5 k-mesh, further k-points of its own for the field's response): 17 s on 16 vCPUs (AMD EPYC)."]}}